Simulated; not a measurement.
{"formula": "SiOF2", "space_group": "Pnna", "property": "Bader charges", "method": {"name": "r²SCAN+rVV10, with Bader's analysis of the density", "program": "our DFT code", "known_error": "In our tests on over 100 crystals, our DFT code's and VASP's mean charges of an element differed by 0.01 e in the median, and by about 0.3 e at most, in perchlorates, where our DFT code's match a calculation with all the electrons."}, "notes": ["A Bader charge is not an oxidation state: in a salt it's usually smaller, and in an alloy it also counts how the atoms share the space.", "Our own script averages the atoms' charges, and gives any maximum of the density on a bond between two like atoms of a non-metal or metalloid to those atoms.", "The remaining notes are on the crystal's structure and ground state.", "The gap of a halide in r²SCAN+rVV10 is typically 25 to 35% too narrow, by our tests."], "structure": {"cell": {"a": 4.6, "b": 4.613, "c": 12.118}, "sites": [["Si", "4c", 0.25, 0, 0.1745], ["O", "4d", 0.1063, 0.25, 0.25], ["F", "8e", 0.0107, 0.6431, 0.3994]], "relaxed_in": "r²SCAN+rVV10", "starting_structure": "a calculated one from the Alexandria database"}, "values": {"mean_charges_e": {"Si": 3.37, "O": -1.66, "F": -0.86}, "mean_basin_volumes_Å3": {"Si": 2.7, "O": 18.8, "F": 17.4}}, "ground_state": {"method": "r²SCAN+rVV10", "program": "our DFT code", "energy_above_hull_meV_per_atom": 63, "magnetic_order": "none"}, "notes_on_the_results": {"notes": ["The basins leave out 12% of the cell, where the density is under 0.001 electrons per bohr³.", "The remaining notes are on the crystal's structure and ground state.", "The crystal lies 63 meV per atom above another structure of this formula, one from our own calculations in space group P2_12_12_1."]}, "run_times": {"this_property": ["Our DFT code, r²SCAN+rVV10 single point with Bader charges (16 atoms, 168 k-points): 9 s on 16 vCPUs (AMD EPYC)."]}}